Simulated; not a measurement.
{"formula": "Ba7Sn(BO3)6", "space_group": "R-3", "property": "electronic permittivity and Born charges", "method": {"name": "HSE06 perturbation theory, with the ions held, on the structure from r²SCAN", "program": "dft", "known_error": "In our tests of HSE06 on 19 crystals without moments, the electronic permittivity was typically 2% from the measured one, and at worst 35% too low."}, "notes": ["The indices and the reflectance, at normal incidence, hold well below the gap and above the vibrations, and the polarisability is by Clausius and Mossotti's relation. A single permittivity is a mean over directions, and the single index and the reflectance follow from the mean electronic permittivity. The principal indices are listed lowest first, and the birefringence is their spread.", "Tensors have x along a and y in the plane of a and b, and a Born tensor is that of the atom at its site's listed position, with a row for each direction of the field. An element's sites are numbered in the structure's order.", "The structure's stability wasn't tested in HSE06.", "The values leave out spin–orbit coupling.", "The remaining notes are on the crystal's structure and ground state.", "The gap in r²SCAN is typically 20 to 30% too narrow, by our tests."], "structure": {"cell": {"a": 13.11, "c": 9.603}, "sites": [["Ba", "3a", 0, 0, 0], ["Ba", "18f", 0.0357, 0.4665, 0.3037], ["Sn", "3b", 0, 0, 0.5], ["B", "18f", 0.0571, 0.1913, 0.2518], ["O", "18f", 0.0067, 0.2537, 0.2021], ["O", "18f", 0.0315, 0.1494, 0.3907], ["O", "18f", 0.0383, 0.866, 0.1755]], "relaxed_in": "r²SCAN", "starting_structure": "a measured one from the Crystallography Open Database"}, "values": {"electronic_permittivity": 2.99, "refractive_index": 1.73, "principal_refractive_indices": [1.727, 1.727, 1.733], "birefringence": 0.006, "reflectance_below_the_gap": 0.071, "electronic_polarisability_Å3_per_formula_unit": 45.3, "electronic_permittivity_tensor": [[2.98, 0, 0], [0, 2.98, 0], [0, 0, 3.0]], "born_charges_e": [{"site": "Ba1", "mean": 2.73, "tensor": [[2.52, -0.08, 0], [0.08, 2.52, 0], [0, 0, 3.14]]}, {"site": "Ba2", "mean": 2.68, "tensor": [[2.72, 0.25, 0.21], [0.2, 2.76, 0.06], [0.25, 0, 2.57]]}, {"site": "Sn", "mean": 4.12, "tensor": [[4.08, -0.07, 0], [0.07, 4.08, 0], [0, 0, 4.2]]}, {"site": "B", "mean": 2.03, "tensor": [[2.38, -0.75, -0.23], [-0.68, 1.19, -0.99], [-0.39, -0.66, 2.51]]}, {"site": "O1", "mean": -1.95, "tensor": [[-2.22, 0.43, -0.26], [0.51, -1.9, 0.41], [-0.25, 0.33, -1.72]]}, {"site": "O2", "mean": -1.95, "tensor": [[-1.58, 0.1, -0.07], [0.01, -1.69, 0.75], [0, 0.56, -2.57]]}, {"site": "O3", "mean": -1.96, "tensor": [[-1.89, -0.19, -0.07], [-0.26, -1.97, -0.25], [-0.17, -0.2, -2.01]]}]}, "ground_state": {"method": "r²SCAN", "program": "dft", "energy_above_hull_meV_per_atom": 0, "magnetic_order": "none"}, "run_times": {"this_property": ["HSE06 single point (32 atoms, 2×2×2 k-mesh): 19 s on 16 vCPUs (AMD EPYC).", "HSE06 DFPT permittivity and Born charges with their ground state (32 atoms, 2×2×2 k-mesh): 7.4 min on 16 vCPUs (AMD EPYC).", "Together these used 2.1 vCPU-hours."]}}